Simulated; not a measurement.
{"formula": "Ca2Zn6Ga", "space_group": "P-3m1", "property": "surface energy and work function", "of": {"face": "(1 0 -1 1)", "termination": "Ca, with Zn at 0.62 Å beneath it as cut"}, "method": {"name": "r²SCAN on a slab", "program": "dft", "known_error": "In our r²SCAN tests, work functions were 0.2 eV too low on average and up to 0.7 (37 faces of 16 crystals), and five elements' mean surface energies within 21% of measurement; compounds' are untested."}, "notes": ["The surface stress is rough: in our test on one face of a metal, it went from 0.8 to 1.9 N/m with the mesh and the thickness.", "The cut breaks 32.2 Ca–Zn (3.08 to 3.50 Å), 13.8 Zn–Zn (2.55 to 2.96 Å), 4.6 Ca–Ca (3.62 Å), 4.6 Ca–Ga (3.34 Å) and 4.6 Zn–Ga (2.69 Å) bonds per nm², for the two new faces together.", "The slab is bare and stoichiometric. A learned potential (PET-OMat) chose its cut and starting positions, from which r²SCAN relaxed it. A reconstruction may have been missed, and no other thickness was tried."], "values": {"surface_energy_J_per_m2": 0.96, "work_function_eV": 2.67, "tensile_surface_stress_averaged_over_directions_N_per_m": 0.8, "outer_atoms_move_out_from_slab_middle_A": {"Ca": -0.12}}, "structure": {"cell": {"a": 5.606, "c": 6.048}, "sites": [["Ca", "2d", "1/3", "2/3", 0.1348], ["Zn", "6i", 0.1762, 0.8238, 0.6563], ["Ga", "1a", 0, 0, 0]], "relaxed_in": "r²SCAN", "starting_structure": "a calculated one from the Alexandria database", "slab": {"atoms": 27, "thickness_A": 11.4, "surface_cell": {"a": 5.61, "b": 8.25, "gamma": 70.1}}}, "ground_state": {"method": "r²SCAN", "program": "dft", "energy_above_hull_meV_per_atom": 63, "magnetic_order": "none"}, "notes_on_the_results": {"notes": ["Another cut of this face gives 0.99 J/m²."]}, "run_times": {"this_property": ["The learned potential PET-OMat, first guess at the structure, which DFT may not use (9 atoms): 10 s on 4 vCPUs (AMD EPYC).", "The learned potential PET-OMat, screening and relaxations of candidate slabs, 3 runs (at most 112 atoms): from 51 s (1 face) to 5.0 min (13 faces) on 16 vCPUs, summing to 6.9 min.", "r²SCAN relaxation in a fixed cell, 4 runs (cell with vacuum): from 34 s (27 atoms, 49 k-points, 5 steps) to 84 s (54 atoms, 28 k-points, 6 steps) on 16 vCPUs, summing to 3.9 min.", "r²SCAN single point, 7 runs: from 19 s (27 atoms, 90 k-points, cell with vacuum) to 3.0 min (54 atoms, 60 k-points, cell with vacuum) on 16 vCPUs, summing to 8.3 min.", "Together these used 5.1 vCPU-hours.", "These runs were for 4 cuts of its faces together."]}}